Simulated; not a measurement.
{"formula": "C16H11FO4", "space_group": "P-1", "property": "spin–orbit splittings at the band edges", "method": {"name": "r²SCAN with spin–orbit coupling", "program": "dft", "known_error": "In our tests on 11 semiconductors with no atom heavier than tellurium, r²SCAN's split-off energies were typically 5% under the measured ones (in Carrier and Wei, arXiv:cond-mat/0403409), while its gaps are usually too narrow, and its spin splittings have had only one test against measurement (Sakano et al., arXiv:1205.3005)."}, "notes": ["The bands, and so the gap, were made self-consistent with spin–orbit coupling, with no atom moved.", "The crystal has an inversion, which with time reversal keeps every level twofold, so no band's spins are split.", "Coordinates of k are in the reciprocal axes of the conventional cell.", "The remaining notes are on the crystal's structure and ground state.", "In a crystal of molecules, the gap in r²SCAN+rVV10 was typically 35 to 45% narrower than by G₀W₀ in our tests."], "values": {"r²SCAN_gap_without_the_coupling_eV": 2.07, "r²SCAN_gap_with_the_coupling_eV": 2.07, "valence_top_at": "near k = (0.46, −0.33, 0.08)", "conduction_bottom_at": "zone-boundary point k = (0.5, 0.5, −0.5)", "valence_spin_splitting_meV": 0, "valence_spin_splitting_coefficient_α_eV_Å": 0, "conduction_spin_splitting_meV": 0, "conduction_spin_splitting_coefficient_α_eV_Å": 0}, "structure": {"cell": {"a": 5.65, "b": 7.992, "c": 13.597, "alpha": 98.53, "beta": 91.01, "gamma": 90.01}, "sites": [["C", "2i", 0.0228, 0.2989, 0.4012], ["C", "2i", 0.029, 0.5183, 0.7546], ["C", "2i", 0.0457, 0.4112, 0.8345], ["C", "2i", 0.103, 0.7192, 0.1575], ["C", "2i", 0.1751, 0.3864, 0.2551], ["C", "2i", 0.1836, 0.6107, 0.6067], ["C", "2i", 0.2019, 0.2932, 0.333], ["C", "2i", 0.2095, 0.5209, 0.6861], ["C", "2i", 0.2347, 0.4523, 0.91], ["C", "2i", 0.2829, 0.7935, 0.2273], ["C", "2i", 0.2936, 0.7807, 0.3303], ["C", "2i", 0.3029, 0.9665, 0.8949], ["C", "2i", 0.3365, 0.06, 0.6456], ["C", "2i", 0.3524, 0.0409, 0.7443], ["C", "2i", 0.4603, 0.8919, 0.1947], ["C", "2i", 0.4762, 0.8524, 0.391], ["H", "2i", 0.0864, 0.7764, 0.0901], ["H", "2i", 0.1539, 0.7145, 0.3619], ["H", "2i", 0.189, 0.0104, 0.5985], ["H", "2i", 0.1817, 1.0291, 0.9503], ["H", "2i", 0.3164, 0.3873, 0.2023], ["H", "2i", 0.3191, 0.6095, 0.5511], ["H", "2i", 0.3577, 0.2169, 0.3409], ["H", "2i", 0.3685, 0.4476, 0.6929], ["H", "2i", 0.3826, 0.3967, 0.027], ["H", "2i", 0.3479, 0.8389, 0.9079], ["H", "2i", 0.4785, 0.8396, 0.4692], ["O", "2i", 0.1995, 0.9599, 0.7976], ["O", "2i", 0.2377, 0.3633, 0.9844], ["O", "2i", 0.3846, 0.563, 0.9035], ["O", "2i", 0.4844, 0.9327, 0.102], ["F", "2i", 0.0497, 0.2111, 0.4785]], "relaxed_in": "r²SCAN+rVV10", "starting_structure": "a measured one from the Crystallography Open Database"}, "ground_state": {"method": "r²SCAN+rVV10", "program": "dft", "energy_above_hull_meV_per_atom": 268, "magnetic_order": "none"}, "notes_on_the_results": {"notes": ["Without the coupling, neither edge is a threefold level that lies clear of the other bands, so no split-off energy is given.", "The remaining notes are on the crystal's structure and ground state.", "Its volume ends 7% smaller than in the measured structure from which it began. The calculation leaves out thermal and zero-point expansion."]}, "run_times": {"this_property": ["r²SCAN single point, 2 runs (64 atoms): 18 s (16 k-points) and 32 s (80 k-points) on 16 vCPUs (Intel Xeon).", "r²SCAN single point with band energies, 2 runs (64 atoms, 16 k-points): 15 s (bands at 72 k-points) and 32 s (bands at 46 k-points) on 16 vCPUs.", "r²SCAN+SOC single point with band energies (64 atoms, 16 k-points, with a search for the band edges over many further k-points): 55 s on 16 vCPUs (Intel Xeon).", "Together these used 41 vCPU-minutes."]}}